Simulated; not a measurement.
{"formula": "CsKInCl3", "space_group": "C2/m", "property": "electric field gradients and quadrupole couplings", "method": {"name": "r²SCAN+rVV10", "program": "dft", "known_error": "In our tests on 74 crystals, 83 quadrupole couplings of various elements lay typically 10% from the measured ones, and within 25% four times in five, though small ones can be far off."}, "notes": ["The gradients are for atoms at rest. Vzz is the tensor's principal value of largest size. A coupling is the size of eQVzz/h, for the isotope's tabulated quadrupole moment Q (Stone, IAEA, INDC(NDS)-0833, 2021). A site's number counts its element's sites in the structure's order.", "Spin–orbit coupling is left out, which can move the gradients at and beside In. In our tests it moved some heavy elements' by next to nothing, and Bi's in Bi₂Se₃ by over half.", "The remaining notes are on the crystal's structure and ground state.", "The gap of a halide in r²SCAN+rVV10 is typically 25 to 35% too narrow, by our tests."], "caution": "Some of these results are doubtful; see the notes after them.", "values": {"sites": {"Cs": {"Vzz_1e21_V_per_m2": 8.85, "asymmetry": 0.85, "isotope": "133Cs", "quadrupole_coupling_size_MHz": 0.734, "highest_NQR_line_MHz": 0.145}, "K": {"Vzz_1e21_V_per_m2": 1.14, "asymmetry": 0.57, "isotope": "39K", "quadrupole_coupling_size_MHz": 1.66, "highest_NQR_line_MHz": 0.871}, "In": {"Vzz_1e21_V_per_m2": -5.39, "asymmetry": 0.86, "isotope": "115In", "quadrupole_coupling_size_MHz": 101, "highest_NQR_line_MHz": 15.7}, "Cl1": {"Vzz_1e21_V_per_m2": 6.45, "asymmetry": 0.74, "Vzz_axis": "along b", "isotope": "35Cl", "quadrupole_coupling_size_MHz": 12.7, "highest_NQR_line_MHz": 6.93}, "Cl2": {"Vzz_1e21_V_per_m2": 3.32, "asymmetry": 0.41, "Vzz_axis": "towards a neighbouring In", "isotope": "35Cl", "quadrupole_coupling_size_MHz": 6.57, "highest_NQR_line_MHz": 3.38}, "Cl3": {"Vzz_1e21_V_per_m2": 1.8, "asymmetry": 0.52, "Vzz_axis": "at 41° to its shortest bond (to K)", "isotope": "35Cl", "quadrupole_coupling_size_MHz": 3.55, "highest_NQR_line_MHz": 1.85}}}, "structure": {"cell": {"a": 19.543, "b": 4.383, "c": 10.151, "beta": 108.32}, "sites": [["Cs", "4i", 0.1583, 0, 0.0722], ["K", "4i", 0.1631, 0, 0.5584], ["In", "4i", 0.5083, 0, 0.3334], ["Cl", "4i", -0.0051, 0, 0.8308], ["Cl", "4i", 0.3495, 0, 0.2182], ["Cl", "4i", 0.326, 0, 0.6566]], "relaxed_in": "r²SCAN+rVV10", "starting_structure": "a calculated one from the Alexandria database"}, "ground_state": {"method": "r²SCAN+rVV10", "program": "dft", "energy_above_hull_meV_per_atom": 117, "magnetic_order": "none"}, "notes_on_the_results": {"notes": ["By Löwdin's projections, Cl1's p orbital along the axis of Vzz holds 1.73 electrons, and the two across it 1.84 each on average; Cl2's p orbital along the axis of Vzz holds 1.80 electrons, and the two across it 1.89 each on average; Cl3's p orbital along the axis of Vzz holds 1.86 electrons, and the two across it 1.89 each on average. These counts move charge from anions to cations, so they compare only between sites with like neighbours, and to about 0.03 electron. In our tests an imbalance of under 0.2 electron followed the gradient poorly.", "Where the asymmetry is near 1, Vzz's sign and axis say little.", "The remaining notes are on the crystal's structure and ground state.", "The crystal's relaxation moved far from the starting structure."]}, "run_times": {"this_property": ["r²SCAN+rVV10 single point with electric field gradients (12 atoms, 96 k-points): 15 s on 16 vCPUs (Intel Xeon).", "r²SCAN+rVV10 single point (12 atoms, 96 k-points): 15 s on 16 vCPUs (Intel Xeon).", "Together these used 8.0 vCPU-minutes."]}}